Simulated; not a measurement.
{"formula": "YAl7N8", "space_group": "Cm", "property": "point defect", "of": {"defect": "Pr on Y's site"}, "method": {"name": "r²SCAN supercell at one k-point, searched from several starting structures in PBEsol, corrected for its size, and set against HSE06's band edges, with the 4f electrons of Pr held in the core, as many as Pr³⁺ has", "program": "VASP 6.6.1, with our DFT code for the band edges and the permittivity, and pydefect 0.10.1 for the correction", "known_error": "This sort of defect wasn't checked systematically, but donors' levels deeper than 0.1 eV were 0.4 eV from measured ones on average, and anion vacancies' 0.6 eV; any level at which the 4f shell of Pr gains or loses an electron is missing, and so is any charge that needs one; formation energies were 0.5 eV off for Schottky and Frenkel pairs, nearly all in halides, and a like calculation of neutral oxygen vacancies was 0.8 eV off."}, "notes": ["Charges from +2 to −2 were calculated, in a supercell of 64 atoms whose images lie 9.8 Å apart. There, at one mean-value k-point, away from Γ, VASP relaxed 14 defect structures with PBEsol, and then, with r²SCAN, the best at each charge that the defect held. A relaxation stops, often at its first step in the second functional, once it is predicted to gain under 4 meV more in the first or 8 meV in the second, and that gain is counted. One that runs out of steps may have up to 50 meV left. The size correction (after Kumagai and Oba) uses a static permittivity of 8.8 to 10.2 by axis.", "The 4f electrons of Pr are held in the core, so any band edge, level or trapping that they would bring is left out.", "An electron that might trap itself beside it wasn't sought. Only the nearest neighbours are listed, so longer bonds may be left out. HSE06 often makes so wide a gap too narrow, by a few tenths of an eV or, in the widest, by over 2 eV, so levels may lie further from one edge or both than is given, and one just inside the true gap may be missed. The edges' error also passes into the formation energies of charged states, and of those with a shallow or localised carrier.", "The remaining notes are on the crystal's structure and ground state.", "The gap in r²SCAN is typically 20 to 30% too narrow, by our tests."], "caution": "Some of these results are doubtful; see the notes after them.", "values": {"host_band_gap_eV": 4.53, "stable_charges": [0], "further_charges_may_be_stable": true, "transition_levels": [], "formation_energy_with_fermi_level_at_valence_band_top_eV": {"0": 1.02}, "formation_energy_with_fermi_level_in_mid_gap_eV": 1.02, "growth_for_these_energies": {"favours_the_defect": "most", "chemical_potentials_from_elements_at_0_K_eV": {"Pr": -1.97, "Y": -2.89}, "in_equilibrium_with": ["the phases into which the crystal would decompose, in its place", "solid AlN from the Materials Project", "solid PrN from the Materials Project"]}}, "structure": {"cell": {"a": 10.182, "b": 6.377, "c": 7.505, "beta": 132.21}, "sites": [["Y", "2a", 0, 0, 0], ["Al", "2a", 0.0957, 0, 0.6747], ["Al", "2a", 0.5066, 0, 0.017], ["Al", "2a", 0.5782, 0, 0.6701], ["Al", "4b", 0.2526, 0.2555, 0.5069], ["Al", "4b", 0.3453, 0.2474, 0.1841], ["N", "2a", 0.219, 0, 0.0078], ["N", "2a", 0.285, 0, 0.6752], ["N", "2a", 0.7011, 0, 0.0124], ["N", "2a", 0.7467, 0, 0.6391], ["N", "4b", 0.0348, 0.2706, 0.1953], ["N", "4b", 0.4445, 0.2547, 0.5126]], "relaxed_in": "r²SCAN", "starting_structure": "an ordered model of a disordered alloy, made by putting other elements into a structure from the Materials Project or the Crystallography Open Database and relaxing it with the learned potential PET-OMat"}, "ground_state": {"method": "r²SCAN", "program": "our DFT code", "energy_above_hull_meV_per_atom": 152, "magnetic_order": "none"}, "notes_on_the_results": {"notes": ["Aligned by the mean electrostatic potential, HSE06's valence-band top lies 0.70 eV below r²SCAN's, and its conduction-band bottom 0.02 eV above r²SCAN's, whose gap is 3.80 eV with the supercell's settings. Unless it is said below, a deep level stays put while those edges move, so its depth changes by that edge's shift.", "At a charge of 0, it has 4 N at 2.23 to 2.30 Å, where Y had 4 N at 2.13 to 2.19 Å. At a charge of +1, with one unpaired electron and 52% of the atoms' spin on one N, it has 4 N at 2.21 to 2.29 Å, where Y had 4 N at 2.13 to 2.19 Å.", "These energies put the crystal 152 meV per atom above its competing phases of other formulas, so it is taken as level with them, which narrows the chemical potentials' range or fixes them.", "The following capture's numbers are only for information, and aren't settled, since the energy of one of its two charges isn't. At a charge of +1 the defect can capture an electron from the conduction-band bottom, which frees 3.69 eV. The atoms then move, by 1.7 amu^½ Å in mass-weighted distance, and give 0.65 eV to phonons, so the emission peaks at 3.03 eV. Of that relaxation, 0.20 eV is the correction for the cell's size, mostly for the ions' polarisation beyond it. The motion and its forces are only those within the cell. By the forces that set off that motion, the phonons' mean energy is 73 meV, and so the Huang–Rhys factor is 9.0. That makes the band 0.52 eV wide at half its height in the cold, and 0.55 eV at 300 K. The two states' parabolas cross 3.5 eV up, which is the classical barrier to capture without light. Any error in HSE06's gap passes into these energies.", "At a charge of +1, but for the move of the valence-band top to HSE06's, holes are bound hardly more deeply than in the perfect crystal, if at all, and may lie on the host. So that charge isn't counted. Whether a charge more positive than 0 is stable isn't known, since that turns on an energy that this method can't give.", "These numbers aren't settled, and are only for information. With the Fermi level at the valence-band top, the formation energy came out at 1.50 eV at a charge of +2 and 0.17 eV at +1. Counted from the valence-band top, the runs put the level (+1/0) at 0.84 eV.", "With the Fermi level at the valence-band top, the formation energy is 11.99 eV at a charge of −2. By these runs that charge is never stable, and in a larger cell the defect may not keep it.", "N₂ is taken as no richer than at 1000 K and 1 bar, and all else is at 0 K. No growth is in equilibrium with so unstable a crystal. Its own atoms' chemical potentials are on average 0.15 eV higher than those that are used, and one element's may be several times that, which would shift the formation energies, but not the levels."]}, "run_times": {"this_property": ["Our DFT code, r²SCAN single point (16 atoms, 45 k-points): 6 s on 4 vCPUs (AMD EPYC).", "Our DFT code, HSE06 single point with band energies (16 atoms, 3×3×3 k-mesh, bands at 1 k-point): 25 s on 16 vCPUs (AMD EPYC).", "Our DFT code, r²SCAN single point with band energies (16 atoms, 108 k-points, bands at 4 k-points): 12 s on 4 vCPUs (AMD EPYC).", "Our DFT code, r²SCAN DFPT Γ-point phonons, permittivity and Born charges with their ground state (16 atoms, 45 k-points, 45-point k-mesh for the density and further k-points of its own for the field's response): 26 s on 16 vCPUs (AMD EPYC).", "pydefect, finite-size charge corrections, 24 runs: 2 to 3 s each on 4 vCPUs (AMD EPYC), summing to 56 s.", "Its runs, timed or not, include those on the perfect crystal, and any on an element, but not those behind its hull of competing phases."]}}